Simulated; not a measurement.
{"formula": "SrLaON", "space_group": "Pmma", "property": "phonon spectrum", "method": {"name": "harmonic phonons by finite displacements in r²SCAN", "program": "The DFT code for the forces and phonopy 4.13 for the interpolation, with our own scripts for the force constants and sums", "known_error": "In our tests of r²SCAN on insulators without moments, the highest optical frequency at Γ, without any longitudinal shift, was typically 1.3% from the measured one (91 crystals) and the entropy at 298 K 1.2% (62), with nine in ten within about 6 and 4%, but one soft polar mode was 30% too low."}, "notes": ["The force constants are from frozen waves at 10 distinct wavevectors, on a superlattice that is at least 13 Å across.", "The LO–TO splitting is from Born charges and ε∞ found by perturbation theory with r²SCAN.", "The optical frequencies at Γ are without the shift of the longitudinal modes.", "The sums over the modes are given whether or not the crystal survives to each temperature, and leave out anharmonicity and thermal expansion.", "An instability between the calculated wavevectors could be missed, as could a weak one to a uniform strain.", "The Debye temperature is that of a Debye spectrum with the same mean frequency, and can lie far from the usual one, which rests on the sound waves.", "The dispersion's lines are in the reciprocal axes of the conventional cell, and run from Γ up to the wave that doubles the primitive cell. A point with * is interpolated, which is least sure for the lowest branches, and can make a real mode imaginary. At ζ = 0 the longitudinal modes have their shift for that direction.", "Wavevectors q are in the reciprocal axes of the conventional cell.", "The remaining notes are on the crystal's structure and ground state.", "The gap in r²SCAN is typically 20 to 30% too narrow, by our tests."], "structure": {"cell": {"a": 5.213, "b": 4.547, "c": 7.022}, "sites": [["Sr", "2e", 0.25, 0, 0.1787], ["La", "2f", 0.25, 0.5, 0.6779], ["O", "2e", 0.25, 0, 0.8217], ["N", "2f", 0.25, 0.5, 0.3483]], "relaxed_in": "r²SCAN", "starting_structure": "a calculated one from the Open Quantum Materials Database"}, "values": {"has_imaginary_modes": false, "highest_frequency_cm-1": 558, "optical_frequencies_at_gamma_cm-1": [64, 101, 122, 128, 130, 144, 155, 159, 166, 192, 228, 235, 252, 274, 279, 298, 306, 313, 334, 428, 492], "highest_longitudinal_frequency_at_gamma_cm-1": 558, "frequencies_at_zone_boundary_cm-1": {"q = (0, 1/2, 1/2)": [33, 48, 92, 117, 123, 144, 153, 154, 160, 171, 173, 173, 184, 234, 250, 255, 262, 274, 279, 311, 392, 420, 456, 499], "q = (0, 0, 1/2)": [41, 46, 55, 77, 79, 103, 137, 140, 145, 149, 155, 167, 174, 212, 258, 264, 264, 276, 300, 328, 332, 380, 443, 556], "q = (0, 1/2, 0)": [67, 91, 93, 115, 123, 134, 154, 156, 159, 162, 172, 176, 178, 232, 255, 258, 265, 271, 299, 338, 362, 433, 465, 473], "q = (1/2, 1/2, 0)": [80, 80, 89, 89, 138, 138, 142, 142, 194, 194, 195, 195, 259, 259, 275, 275, 296, 296, 318, 318, 423, 423, 508, 508], "q = (1/2, 0, 0)": [84, 84, 86, 86, 107, 107, 133, 133, 146, 146, 201, 201, 268, 268, 270, 270, 314, 314, 333, 333, 392, 392, 500, 500], "q = (1/2, 1/2, 1/2)": [84, 84, 97, 97, 114, 114, 118, 118, 201, 201, 204, 204, 266, 266, 274, 274, 284, 284, 315, 315, 426, 426, 514, 514], "q = (1/2, 0, 1/2)": [86, 86, 97, 97, 106, 106, 122, 122, 166, 166, 173, 173, 274, 274, 274, 274, 291, 291, 330, 330, 401, 401, 518, 518]}, "dispersion_cm-1": {"(ζ, 0, 0)": {"ζ = 0": [0, 0, 0, 64, 101, 122, 128, 143, 145, 159, 166, 192, 228, 235, 252, 274, 279, 298, 306, 313, 334, 428, 473, 492], "ζ = 1/8*": [24, 25, 42, 71, 98, 121, 126, 141, 151, 162, 164, 196, 231, 243, 254, 273, 289, 300, 309, 314, 335, 424, 480, 494], "ζ = 1/4*": [47, 49, 79, 86, 96, 119, 119, 132, 158, 161, 173, 202, 242, 258, 260, 272, 301, 316, 317, 322, 337, 418, 491, 498], "ζ = 3/8*": [67, 70, 94, 95, 99, 116, 121, 128, 147, 159, 189, 204, 257, 266, 268, 271, 307, 318, 325, 337, 360, 410, 498, 500], "ζ = 1/2": [84, 84, 86, 86, 107, 107, 133, 133, 146, 146, 201, 201, 268, 268, 270, 270, 314, 314, 333, 333, 392, 392, 500, 500]}, "(0, ζ, 0)": {"ζ = 0": [0, 0, 0, 64, 101, 122, 128, 130, 143, 155, 159, 167, 192, 228, 235, 252, 279, 292, 298, 306, 313, 428, 492, 500], "ζ = 1/8*": [17, 32, 46, 77, 104, 129, 132, 135, 143, 159, 160, 170, 191, 233, 236, 252, 280, 296, 299, 311, 317, 425, 489, 498], "ζ = 1/4*": [37, 59, 87, 95, 113, 132, 141, 142, 148, 158, 172, 174, 188, 236, 242, 251, 278, 292, 304, 318, 338, 423, 481, 491], "ζ = 3/8*": [56, 80, 98, 118, 121, 122, 151, 155, 158, 158, 167, 180, 184, 233, 249, 255, 268, 283, 300, 332, 356, 428, 475, 476], "ζ = 1/2": [67, 91, 93, 115, 123, 134, 154, 156, 159, 162, 172, 176, 178, 232, 255, 258, 265, 271, 299, 338, 362, 433, 465, 473]}, "(0, 0, ζ)": {"ζ = 0": [0, 0, 0, 64, 101, 122, 128, 130, 144, 155, 159, 166, 192, 228, 235, 252, 274, 279, 306, 313, 334, 378, 428, 558], "ζ = 1/8*": [11, 17, 23, 63, 98, 123, 130, 131, 140, 152, 162, 165, 190, 224, 239, 254, 274, 278, 306, 316, 334, 378, 430, 558], "ζ = 1/4*": [23, 33, 46, 59, 91, 127, 128, 134, 139, 149, 159, 167, 184, 219, 246, 258, 274, 275, 304, 321, 333, 379, 436, 557], "ζ = 3/8*": [33, 47, 52, 67, 82, 113, 133, 138, 147, 148, 153, 172, 175, 214, 253, 262, 269, 276, 301, 326, 332, 380, 441, 556], "ζ = 1/2": [41, 46, 55, 77, 79, 103, 137, 140, 145, 149, 155, 167, 174, 212, 258, 264, 264, 276, 300, 328, 332, 380, 443, 556]}}, "density_of_states": {"bin_width_cm-1": 40, "percent_of_modes": [1, 7, 13, 15, 14, 3, 16, 10, 5, 2, 5, 2, 5, 1]}, "mean_frequency_cm-1": 230, "mean_frequency_by_element_cm-1": {"Sr": 143, "La": 131, "O": 293, "N": 353}, "debye_temperature_of_the_mean_frequency_K": 441, "widest_gap_cm-1": 0, "zero_point_energy_meV_per_atom": 42.8, "vibrational_free_energy_meV_per_atom": {"50 K": 42, "100 K": 40, "200 K": 25, "298 K": 0, "600 K": -116, "1000 K": -328}, "vibrational_entropy_J_per_K_mol_atoms": {"50 K": 2.6, "100 K": 8.5, "200 K": 19.7, "298 K": 28.0, "600 K": 44.4, "1000 K": 56.8}, "isochoric_heat_capacity_J_per_K_mol_atoms": {"50 K": 5.3, "100 K": 12.3, "200 K": 19.5, "298 K": 22.1, "600 K": 24.2, "1000 K": 24.7}, "isochoric_specific_heat_at_298_K_J_per_g_K": 0.344, "mean_on_site_force_constant_N_per_m": {"Sr": 122, "La": 181, "O": 87, "N": 113}, "rms_displacement_along_one_axis_at_298_K_Å": {"Sr": 0.087, "La": 0.083, "O": 0.1, "N": 0.1}, "rms_displacement_along_one_axis_at_0_K_Å": {"Sr": 0.04, "La": 0.035, "O": 0.064, "N": 0.064}, "rms_displacement_by_axis_at_298_K_Å": {"Sr": {"a": 0.08, "b": 0.087, "c": 0.094}, "La": {"a": 0.077, "b": 0.082, "c": 0.09}, "O": {"a": 0.094, "b": 0.101, "c": 0.105}, "N": {"a": 0.099, "b": 0.098, "c": 0.103}}}, "ground_state": {"method": "r²SCAN", "program": "dft", "energy_above_hull_meV_per_atom": 91, "magnetic_order": "none"}, "notes_on_the_results": {"notes": ["The zone's boundary is listed only where a wave doubles the cell. The softest mode there has 77% of its kinetic energy on La and 12% on Sr, and moves the atoms mostly along c.", "The spectrum has no gap wider than 6 cm⁻¹."]}, "run_times": {"this_property": ["r²SCAN single point (8 atoms, 256 k-points): 18 s on 4 vCPUs (Intel Xeon).", "r²SCAN single point, 46 runs: from 8 s (8 atoms, 256 k-points) to 76 s (32 atoms, 64 k-points) on 16 vCPUs, summing to 19 min.", "r²SCAN DFPT permittivity and Born charges with their ground state (8 atoms, 144 k-points, further k-points of its own for the field's response): 17 s on 16 vCPUs (Intel Xeon).", "phonopy, phonon spectrum and thermal properties from given force constants (8 atoms): 1 s on 4 vCPUs (AMD EPYC).", "phonopy, phonon density of states from given force constants (8 atoms): 1 s on 4 vCPUs (AMD EPYC).", "phonopy, phonon dispersion from given force constants (8 atoms): 1 s on 4 vCPUs (AMD EPYC).", "Together these used 5.2 vCPU-hours."]}}